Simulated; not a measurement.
{"formula": "LaW2Ge2C", "space_group": "P4/mmm", "property": "orbital make-up of the electronic states", "method": {"name": "r²SCAN, with Löwdin's projections of the states", "program": "our DFT code", "known_error": "In our tests on 61 crystals, our DFT code and VASP agreed within 0.05 eV on a centre and 1 point on a share nine times in ten, but another choice of orbitals often changes a share by 10 to 60% of itself, and typically moves a centre by 0.1 eV, or by 0.3 for an early metal's d and 0.7 for a metal's p."}, "notes": ["Our DFT code projects the states on free atoms' orbitals, made orthogonal by Löwdin's method, and our own script averages over energy, so counts and shares are approximate.", "A shell's centre is the mean energy of the middle 80% of its filled states, over all its element's atoms, and its marks are the means around their 10% and 90% points. Its count includes its share of the bonds, so a formally empty shell has one too.", "Energies are from the Fermi level, and states are counted down to −12 eV, or −17 for La 5d, W 5d, Ge 4s, Ge 4p and C 2p. A shell may have gaps between its marks, so its centre is a mean and needn't be a level. Weight in a distant band can pull a mark far out, and the centre too.", "Densities of states are of both spins, and are converged to about 5%, except beside narrow peaks and in dips. Those at the Fermi level are averaged over about 0.1 eV, so beside a steep edge they take in its tail.", "The rest of the states lies in shells that aren't named, such as most elements' outer s, or in no orbital, as between the atoms. Most metals' empty p shells aren't projected on, so their neighbours' counts and shares take in part of that weight.", "The d shell of La is wide enough to take in part of the neighbours' states, so its weight in the filled states and at the Fermi level can be too high.", "The f shell of La is empty in the free atom, so its count is mixed in from other states, and its weight in the filled states and at the Fermi level depends much on the projection.", "These states are calculated without spin–orbit coupling, which would split W 5d."], "structure": {"cell": {"a": 4.249, "c": 5.646}, "sites": [["La", "1a", 0, 0, 0], ["W", "2e", 0, 0.5, 0.5], ["Ge", "2h", 0.5, 0.5, 0.2216], ["C", "1b", 0, 0, 0.5]], "relaxed_in": "r²SCAN", "starting_structure": "a calculated one from the Alexandria database"}, "values": {"filled_shells": {"La 5d": {"electrons_per_atom": 2.1, "centre_eV": -3.43, "lower_mark_eV": null, "upper_mark_eV": -0.6}, "La 4f": {"electrons_per_atom": 0.2, "centre_eV": -1.69, "lower_mark_eV": -5.4, "upper_mark_eV": -0.2}, "W 5d": {"electrons_per_atom": 4.9, "centre_eV": -3.16, "lower_mark_eV": -7.7, "upper_mark_eV": -0.6}, "Ge 4s": {"electrons_per_atom": 1.3, "centre_eV": -9.6, "lower_mark_eV": -11.0, "upper_mark_eV": -5.8}, "Ge 4p": {"electrons_per_atom": 2.8, "centre_eV": -3.67, "lower_mark_eV": -7.1, "upper_mark_eV": -1.5}, "C 2p": {"electrons_per_atom": 3.2, "centre_eV": -4.52, "lower_mark_eV": -6.6, "upper_mark_eV": -2.0}}, "states_at_the_fermi_level_per_eV_per_atom": 0.37, "mean_states_per_eV_per_atom_in_ranges_from_the_fermi_level": {"−1.5 to 0 eV": 0.5, "−0.3 to 0 eV": 0.41, "0 to 0.3 eV": 0.36, "0 to 1.5 eV": 0.55}, "shares_at_the_fermi_level_percent": {"W 5d": 56, "Ge 4p": 14, "La 5d": 13, "C 2p": 7, "La 4f": 5, "Ge 4s": 1, "the rest": 3}, "states_at_the_fermi_level_per_eV_per_atom_of_its_element": {"La 5d": 0.28, "La 4f": 0.11, "W 5d": 0.63, "Ge 4s": 0.015, "Ge 4p": 0.16, "C 2p": 0.15}}, "ground_state": {"method": "r²SCAN", "program": "our DFT code", "energy_above_hull_meV_per_atom": 105, "magnetic_order": "none"}, "notes_on_the_results": {"notes": ["Part of La 5d lies far down, among the s bands, which pull its lower mark down to −9.5 eV, so that isn't given as a value.", "Within 1.5 eV of the Fermi level the density of states, per eV and atom and averaged over about 0.1 eV, is highest (0.98) at +1.05 eV. It stays above half of that from +0.53 to +1.28 eV. Within 1.5 eV of the Fermi level it is lowest (0.33) at −0.75 eV."]}, "run_times": {"this_property": ["Our DFT code, r²SCAN single point with density of states (6 atoms, 567 k-points, 3,072-point k-mesh for the density of states): 46 s on 4 vCPUs (Intel Xeon)."]}}